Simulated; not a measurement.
{"formula": "RuP2", "space_group": "Pnnm", "property": "lattice thermal conductivity", "of": {"temperature_K": 600}, "method": {"name": "the phonons' Boltzmann equation with three-phonon, four-phonon and isotope scattering, and wave-like tunnelling between branches, on forces from r²SCAN", "program": "The DFT code, phono3py 4.13 and FourPhonon 1.3, with our own scripts for the force constants", "known_error": "In our test of r²SCAN near 300 K on 44 crystals that are bonded in three dimensions, it lay typically 13% above single crystals' measured values and 50% above polycrystals', and one in ten was off by a factor of 2."}, "notes": ["The conductivity is a mean over directions, for the perfect lattice as it is at 0 K, whether or not that survives to this temperature.", "The force constants were fitted to the forces in 156 randomly displaced supercells, with Born charges found by perturbation theory with r²SCAN.", "The strongest bonds set the cubic forces' share, which says little of a loosely held atom.", "The carriers' medians are weighted by the heat that each mode carries, and that of the free path needn't be the product of the other two. These medians follow whichever modes still carry the heat, so more scattering can raise them.", "Branches are counted from the lowest at each wavevector.", "The phonons' mesh has 2,079 wavevectors, and a listed mode's share of the heat is that of all its equivalent wavevectors together. The modes nearest Γ also stand for the longer waves that the mesh misses, so their shares, and those of the lowest frequencies, depend on the mesh.", "Tunnelling between branches is in the conductivity, and is left out of the shares of the heat and of the medians.", "The grains' walls are taken to scatter every phonon. The values by axis within one grain have the bulk crystal's tunnelling.", "Wavevectors q are in the reciprocal axes of the conventional cell."], "structure": {"cell": {"a": 5.116, "b": 5.902, "c": 2.896}, "sites": [["Ru", "2a", 0, 0, 0], ["P", "4g", 0.1628, 0.3736, 0]], "relaxed_in": "r²SCAN", "starting_structure": "a measured one from the Crystallography Open Database"}, "values": {"conductivity_W_per_m_K": 19, "conductivity_by_axis_W_per_m_K": {"a": 19, "b": 19, "c": 20}, "isotopically_pure_conductivity_W_per_m_K": 20, "conductivity_in_100_nm_grains_W_per_m_K": 13, "conductivity_by_axis_within_one_100_nm_grain_W_per_m_K": {"a": 12, "b": 13, "c": 14}, "frequency_below_which_heat_is_carried_in_100_nm_grains_cm-1": {"50%": 155, "90%": 312}, "percent_of_heat_by_the_lowest_three_branches_in_100_nm_grains": 64, "lattice_thermal_diffusivity_mm2_per_s": 7.1, "isochoric_heat_capacity_MJ_per_m3_K": 2.7, "heat_carriers": {"median_free_path_nm": 33, "median_speed_km_per_s": 4.1, "median_lifetime_ps": 7.4, "percent_of_heat_capacity_that_carries_half_the_heat": 2.3}, "frequency_below_which_heat_is_carried_cm-1": {"50%": 126, "90%": 278}, "percent_of_heat_by_frequency_cm-1": {"0 to 50": 17, "50 to 100": 21, "100 to 150": 23, "150 to 200": 16, "200 to 250": 9, "250 to 300": 6, "300 to 350": 5, "over 350": 3}, "percent_of_heat_by_branch": {"1": 29, "2": 21, "3": 24, "4": 6, "5": 6, "6": 3, "7 to 18": 12}, "modes_that_carry_the_most_heat": [{"branch": 3, "at": "q = (0, 0, 1/21)", "equivalent_wavevectors": 2, "frequency_cm-1": 40, "speed_km_per_s": 7.3, "lifetime_ps": 85, "percent_of_heat": 1.8}, {"branch": 3, "at": "q = (1/11, 0, 0)", "equivalent_wavevectors": 2, "frequency_cm-1": 48, "speed_km_per_s": 8.0, "lifetime_ps": 62, "percent_of_heat": 1.8}, {"branch": 1, "at": "q = (1/11, 1/9, 1/21)", "equivalent_wavevectors": 8, "frequency_cm-1": 45, "speed_km_per_s": 4.4, "lifetime_ps": 57, "percent_of_heat": 1.5}, {"branch": 1, "at": "q = (0, 0, 1/21)", "equivalent_wavevectors": 2, "frequency_cm-1": 22, "speed_km_per_s": 3.9, "lifetime_ps": 230, "percent_of_heat": 1.4}, {"branch": 2, "at": "q = (1/11, 1/9, 0)", "equivalent_wavevectors": 4, "frequency_cm-1": 45, "speed_km_per_s": 5.0, "lifetime_ps": 69, "percent_of_heat": 1.4}, {"branch": 1, "at": "q = (1/11, 0, 1/21)", "equivalent_wavevectors": 4, "frequency_cm-1": 36, "speed_km_per_s": 4.4, "lifetime_ps": 92, "percent_of_heat": 1.4}, {"branch": 1, "at": "q = (0, 1/9, 0)", "equivalent_wavevectors": 2, "frequency_cm-1": 26, "speed_km_per_s": 4.1, "lifetime_ps": 160, "percent_of_heat": 1.3}, {"branch": 3, "at": "q = (0, 1/9, 1/21)", "equivalent_wavevectors": 4, "frequency_cm-1": 63, "speed_km_per_s": 7.7, "lifetime_ps": 27, "percent_of_heat": 1.2}], "heat_capacity_weighted_anharmonic_linewidth_percent_of_frequency": 0.84, "cubic_forces_at_classical_thermal_displacements_percent_of_harmonic": 16, "four_phonon_percent_of_heat_carrying_phonons_scattering": 4, "tunnelling_percent_of_conductivity": 1}, "ground_state": {"method": "r²SCAN", "program": "dft", "energy_above_hull_meV_per_atom": 0, "magnetic_order": "none"}, "notes_on_the_results": {"notes": ["The conductivity would be 6% higher without four-phonon scattering, and 2% lower in the relaxation-time approximation.", "Our own correction for the longest sound waves, which phono3py's mesh samples poorly, gives 8% of the conductivity.", "By the fitted force constants, the lowest optical mode at Γ is 195 cm⁻¹, moving the atoms mostly along c, with 95% of its kinetic energy on Ru; and the lowest mode of the waves that double the cell, at q = (0, 1/2, 0), is 116 cm⁻¹, moving the atoms mostly along c, with 63% of its kinetic energy on Ru and 37% on P.", "A separate calculation of its harmonic spectrum, by frozen waves, found no imaginary mode at its own wavevectors.", "The remaining notes are on the crystal's structure and ground state.", "At its size, the gap in r²SCAN is typically 20 to 40% too narrow, by our tests, and can be under half the real one."]}, "run_times": {"this_property": ["Drawing of randomly displaced supercells: 1 s on 4 vCPUs (AMD EPYC).", "r²SCAN single point, 8 runs (30 atoms): from 8 s (24 k-points) to 15 s (40 k-points) on 16 vCPUs (AMD EPYC), summing to 84 s.", "r²SCAN single point, 152 runs: from 8 s (18 atoms, 24 k-points) to 34 s (30 atoms, 18 k-points) on 4 vCPUs (AMD EPYC), summing to 40 min.", "r²SCAN DFPT permittivity and Born charges with their ground state (6 atoms, 270 k-points, further k-points of its own for the field's response): 14 s on 16 vCPUs (AMD EPYC).", "phono3py and FourPhonon, phonon Boltzmann transport with three-phonon scattering and randomly sampled four-phonon processes, after a fit of force constants to given forces (6 atoms, 2,079 three-phonon q-points): 4.5 min on 16 vCPUs (AMD EPYC).", "Together these used 4.3 vCPU-hours."]}}